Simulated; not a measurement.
{"formula": "SrTaF7", "space_group": "P2_1/m", "property": "lattice thermal conductivity", "of": {"temperature_K": 300}, "method": {"name": "the phonons' Boltzmann equation with three-phonon, four-phonon and isotope scattering, and wave-like tunnelling between branches, on forces from r²SCAN", "program": "The DFT code, phono3py 4.13 and FourPhonon 1.3, with our own scripts for the force constants", "known_error": "In our test of r²SCAN near 300 K on 7 crystals with such strongly damped phonons, it was typically a factor of 1.4 from the measured value, and mostly too low."}, "notes": ["The crystal is taken as perfectly ordered, and any mixing of its elements on one kind of site, as in a solid solution, would usually lower the conductivity, and greatly if their masses differ widely.", "The conductivity is a mean over directions, for the perfect lattice as it is at 0 K, whether or not that survives to this temperature.", "The force constants were fitted to the forces in 78 randomly displaced supercells, with Born charges found by perturbation theory with r²SCAN.", "The strongest bonds set the cubic forces' share, which says little of a loosely held atom.", "The carriers' medians are weighted by the heat that each mode carries, and that of the free path needn't be the product of the other two. These medians follow whichever modes still carry the heat, so more scattering can raise them.", "Branches are counted from the lowest at each wavevector.", "The phonons' mesh has 441 wavevectors, and a listed mode's share of the heat is that of all its equivalent wavevectors together. The modes nearest Γ also stand for the longer waves that the mesh misses, so their shares, and those of the lowest frequencies, depend on the mesh. The four-phonon rates are sampled at random, so the lifetime and share of a mode that is scattered mostly that way can be far off.", "Tunnelling between branches is in the conductivity, and is left out of the shares of the heat and of the medians.", "The grains' walls are taken to scatter every phonon. The values by axis within one grain have the bulk crystal's tunnelling.", "An element's sites are numbered in the order in which the structure lists them.", "Wavevectors q are in the reciprocal axes of the conventional cell.", "The values leave out spin–orbit coupling.", "The remaining notes are on the crystal's structure and ground state.", "The gap of a halide in r²SCAN is typically 25 to 35% too narrow, by our tests."], "caution": "Some of these results are doubtful; see the notes after them.", "values": {"conductivity_W_per_m_K": 1.1, "conductivity_by_axis_W_per_m_K": {"a": 1.1, "b": 1.1, "c": 1.2}, "isotopically_pure_conductivity_W_per_m_K": 1.1, "conductivity_in_100_nm_grains_W_per_m_K": 1.0, "conductivity_by_axis_within_one_100_nm_grain_W_per_m_K": {"a": 1.0, "b": 1.0, "c": 1.1}, "frequency_below_which_heat_is_carried_in_100_nm_grains_cm-1": {"50%": 60, "90%": 471}, "percent_of_heat_by_the_lowest_three_branches_in_100_nm_grains": 51, "lattice_thermal_diffusivity_mm2_per_s": 0.43, "isochoric_heat_capacity_MJ_per_m3_K": 2.62, "heat_carriers": {"median_free_path_nm": 3.3, "median_speed_km_per_s": 1.9, "median_lifetime_ps": 1.8, "percent_of_heat_capacity_that_carries_half_the_heat": 1.5}, "frequency_below_which_heat_is_carried_cm-1": {"50%": 51, "90%": 375}, "percent_of_heat_by_frequency_cm-1": {"0 to 100": 70, "100 to 200": 11, "200 to 300": 5, "300 to 400": 4, "400 to 500": 2, "500 to 600": 5, "over 600": 3}, "percent_of_heat_by_branch": {"1": 19, "2": 19, "3": 17, "4": 6, "5": 3, "6": 3, "7 to 54": 33}, "modes_that_carry_the_most_heat": [{"branch": 3, "at": "q = (1/9, 0, 0)", "equivalent_wavevectors": 2, "frequency_cm-1": 29, "speed_km_per_s": 3.7, "lifetime_ps": 9.5, "percent_of_heat": 2.7}, {"branch": 3, "at": "q = (0, 0, 1/7)", "equivalent_wavevectors": 2, "frequency_cm-1": 30, "speed_km_per_s": 4.1, "lifetime_ps": 8.4, "percent_of_heat": 2.6}, {"branch": 3, "at": "q = (0, 1/7, 0)", "equivalent_wavevectors": 2, "frequency_cm-1": 28, "speed_km_per_s": 4.2, "lifetime_ps": 7.2, "percent_of_heat": 2.1}, {"branch": 3, "at": "q = (0, 1/7, 1/7)", "equivalent_wavevectors": 4, "frequency_cm-1": 41, "speed_km_per_s": 3.9, "lifetime_ps": 4.2, "percent_of_heat": 1.9}, {"branch": 1, "at": "q = (1/9, 0, −1/7)", "equivalent_wavevectors": 2, "frequency_cm-1": 22, "speed_km_per_s": 2.4, "lifetime_ps": 19, "percent_of_heat": 1.8}, {"branch": 2, "at": "q = (1/9, 0, 0)", "equivalent_wavevectors": 2, "frequency_cm-1": 21, "speed_km_per_s": 3.0, "lifetime_ps": 9.3, "percent_of_heat": 1.7}, {"branch": 3, "at": "q = (1/9, 1/7, 0)", "equivalent_wavevectors": 4, "frequency_cm-1": 40, "speed_km_per_s": 3.7, "lifetime_ps": 3.8, "percent_of_heat": 1.6}, {"branch": 2, "at": "q = (0, 0, 1/7)", "equivalent_wavevectors": 2, "frequency_cm-1": 18, "speed_km_per_s": 2.8, "lifetime_ps": 12, "percent_of_heat": 1.6}], "heat_capacity_weighted_anharmonic_linewidth_percent_of_frequency": 5.3, "cubic_forces_at_classical_thermal_displacements_percent_of_harmonic": 16, "four_phonon_percent_of_heat_carrying_phonons_scattering": 22, "tunnelling_percent_of_conductivity": 30}, "structure": {"cell": {"a": 4.875, "b": 7.218, "c": 6.718, "beta": 94.29}, "sites": [["Sr", "2e", 0.031, 0.25, 0.3169], ["Ta", "2e", 0.4644, 0.25, 0.7817], ["F", "2e", 0.1671, 0.25, 0.9542], ["F", "2e", 0.5837, 0.25, 0.5053], ["F", "2e", 0.649, 0.25, 0.0514], ["F", "4f", 0.1923, 0.0758, 0.6412], ["F", "4f", 0.3239, 0.5264, 0.2155]], "relaxed_in": "r²SCAN", "starting_structure": "a calculated one from the Materials Project"}, "ground_state": {"method": "r²SCAN", "program": "dft", "energy_above_hull_meV_per_atom": 0, "magnetic_order": "none"}, "notes_on_the_results": {"notes": ["The conductivity would be 24% higher without four-phonon scattering, and unchanged in the relaxation-time approximation.", "Our own correction for the longest sound waves, which phono3py's mesh samples poorly, gives 9% of the conductivity.", "Tunnelling isn't calculated again for the mean values without four-phonon scattering, with one isotope of each element and in grains, but is held at 0.34 W/(m K).", "By the fitted force constants, the lowest optical mode at Γ is 42 cm⁻¹, with 79% of its kinetic energy on F (31% on F5 and 24% on F3) and 16% on Ta; and the lowest mode of the waves that double the cell, at q = (1/2, 1/2, 1/2), is 40 cm⁻¹, with 58% of its kinetic energy on F (21% on F5 and 15% on F3), 29% on Ta and 13% on Sr.", "At 300 K its phonons are strongly damped. Heat then also shifts their frequencies, which is left out, and can change the value by a third or more.", "A separate calculation of its harmonic spectrum, by frozen waves, found no imaginary mode at its own wavevectors."]}, "run_times": {"this_property": ["Drawing of randomly displaced supercells: 2 s on 4 vCPUs (AMD EPYC).", "r²SCAN single point, 76 runs: from 8 s (72 atoms, 4 k-points) to 23 s (90 atoms, 2×2×2 k-mesh) on 16 vCPUs (AMD EPYC), summing to 16 min.", "r²SCAN single point, 6 runs (54 atoms): from 11 s (4 k-points) to 16 s (6 k-points) on 4 vCPUs (AMD EPYC), summing to 84 s.", "r²SCAN DFPT permittivity and Born charges with their ground state (18 atoms, 40 k-points, further k-points of its own for the field's response): 9 s on 16 vCPUs (AMD EPYC).", "phono3py and FourPhonon, phonon Boltzmann transport with three-phonon scattering and randomly sampled four-phonon processes, after a fit of force constants to given forces (18 atoms, 441 three-phonon q-points): 8.2 min on 16 vCPUs (AMD EPYC).", "Together these used 6.6 vCPU-hours."]}}